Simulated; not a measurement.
{"material": "amorphous SiO₂/largely crystalline HfO₂ with an oxide layer of 50% Cs and 50% Tl", "family": "dipole layers between amorphous silica and largely crystalline hafnia", "design": {"dopant": "Tl", "codopant": "Cs", "share": 50}, "added_cations_1e14_per_cm2": {"Cs": 3.63, "Tl": 3.63}, "method": "Learned potentials made this structure. NEP89 quenched the two films, and PET-MAD relaxed them, and then, with every mass set to 25 u, melted the middle of the stack at 5000 K, held it at 3200 K for 4.5 ps, cooled it to 1400 K in 9 ps and then to 100 K, and relaxed it. r²SCAN at 500 eV (PAW, Γ point, dipole correction) then relaxed it for up to 12 steps, towards 0.12 eV/Å. Atoms tagged 0 stayed where the potentials put them, and those tagged 2 moved as one body. The undoped stacks' and crystalline oxides' values were calculated beforehand in the DFT code, with the same PAW files. A threshold shift is the vacuum step of a blank, which is the same stack with a layer of HfO₂, less this stack's.", "check_against_measurements": "This method missed its check: for six elements, differences between mean shifts were 0.32 V off, where 0.25 was allowed and predicting no change gives 0.44. That supports a large change's direction, and not its size. The other quantities are unchecked. No measured shift was compared for Cs. No measured shift was compared for Tl.", "limits": "There is no silicon channel, gate metal or fixed charge, and the layer was put at the interface by hand. The potentials have no explicit long-range electrostatics. PET-MAD's energies favour large dipoles more than r²SCAN's do, so it probably exaggerates differences between layers. The slab's free faces can set its gap. The melt's height is fixed by an assumed volume for each oxide, which the added thickness mostly repeats.", "note": "This is one small glass. Its step scatters from glass to glass by 0.6 to 1.2 V, depending on the layer, so only the mean of many is a prediction. A state's shares are as the DFT code divides it among the atoms, and another division would give other shares.", "zero_of_the_shifts": "The blank only adds HfO₂ to HfO₂, which should shift nothing, yet its vacuum step lies 0.26 ± 0.05 V from that of the stack with no layer, for an unknown cause. So the zero of these shifts is unsure by about that much, and those from the blank were mostly more negative than the measured ones.", "threshold_shift_of_all_cells_V": {"mean": -1.722, "standard_error": 0.103, "cells": 122, "mean_from_the_stack_with_no_layer": -1.457}, "r2SCAN": {"vacuum_step_hafnia_less_silica_eV": -1.927, "slab_gap_eV": 3.132, "highest_filled_state_shares": {"O": 0.54, "Si": 0.03, "Hf": 0.01, "Cs": 0.01, "Tl": 0.42}, "lowest_empty_state_shares": {"O": 0.39, "Si": 0.0, "Hf": 0.61, "Cs": 0.0, "Tl": 0.0}, "threshold_shift_V": -0.001, "largest_force_left_eV_per_angstrom": 0.412, "dopants": {"Cs": {"effective_coordination_number": 5.31, "oxygen_bond_angstrom": 3.116, "share_of_its_oxygens_on_Si": 0.8, "share_of_its_oxygens_on_Hf": 0.3}, "Tl": {"effective_coordination_number": 2.27, "oxygen_bond_angstrom": 2.486, "share_of_its_oxygens_on_Si": 0.5, "share_of_its_oxygens_on_Hf": 0.5}}, "Si_O_Si_bridges": 44, "oxygens_on_one_Si": 8, "O_O_bonds": 0}, "structure_from_the_learned_potentials": {"cell_angstrom": [10.5, 10.5, 30.0], "elements": "O O O O Si O O Si Si Si O O Si O O O O Si Si O O O O O Si Si O Si O O O O O Si Si Si O Si Si Si Si O O O O O O Si O O O O O O O O O O Si Si Si O O Si O O Si O O O Si O O O O O Hf O O Hf O O O O Hf O O O O O O O Hf O Hf O Hf O O Hf O O Hf Hf Hf Hf O Hf Hf O O Hf O O Hf O O O O O O Hf Hf O Hf O O O O O Hf Hf Hf O O Hf O Hf O O Hf O O O Cs O O Cs Tl Cs O O Tl Tl Cs Tl", "tags": "101101000001100010010001011001010111111110001101100101011110111010010001211112222122122111112211122211121112211212122121211121121212222212211222111111111111", "positions_angstrom": [[2.664, 7.037, 10.09], [8.428, 9.501, 7.483], [1.218, 2.58, 9.7], [9.159, 4.981, 12.355], [6.46, 1.243, 6.006], [7.226, 6.573, 11.617], [7.334, 5.438, 5.723], [0.918, 10.482, 6.52], [5.293, 10.36, 8.251], [8.407, 6.592, 6.182], [3.147, 2.494, 6.089], [3.898, 6.521, 12.391], [6.6, 7.903, 10.939], [2.041, 4.934, 6.06], [6.105, 4.55, 7.973], [6.341, 0.931, 7.599], [5.201, 10.411, 9.853], [0.314, 2.493, 8.333], [7.405, 8.448, 8.178], [1.878, 10.055, 10.104], [0.814, 1.424, 7.243], [8.409, 8.034, 5.351], [5.873, 8.886, 7.79], [4.552, 5.114, 10.256], [0.693, 5.272, 6.927], [5.263, 10.354, 11.46], [5.651, 1.369, 11.976], [3.574, 0.929, 6.134], [9.287, 2.164, 8.726], [5.34, 2.757, 9.759], [3.861, 0.274, 7.61], [3.791, 9.984, 12.026], [2.281, 0.068, 5.622], [0.587, 9.468, 9.306], [4.43, 2.578, 16.373], [0.265, 5.175, 12.181], [0.832, 6.135, 13.32], [1.154, 6.675, 9.663], [9.085, 1.244, 10.032], [7.518, 5.113, 12.351], [2.214, 10.268, 11.68], [7.872, 6.982, 7.674], [10.147, 10.115, 5.572], [5.003, 0.852, 5.336], [6.338, 9.195, 11.949], [0.24, 7.99, 9.835], [0.218, 3.897, 7.592], [6.412, 2.373, 10.906], [1.946, 1.362, 11.968], [9.927, 5.966, 6.156], [1.153, 6.205, 8.155], [5.164, 7.597, 10.292], [7.592, 0.254, 5.346], [1.334, 9.325, 12.626], [3.555, 4.084, 8.1], [7.54, 1.325, 10.393], [4.348, 1.138, 17.189], [6.938, 5.096, 13.8], [0.903, 2.386, 11.281], [6.264, 4.364, 6.341], [4.03, 6.56, 10.784], [9.778, 10.326, 9.749], [0.538, 5.563, 10.64], [4.898, 4.13, 9.014], [9.865, 1.839, 11.356], [6.743, 2.852, 5.892], [3.355, 4.049, 6.474], [0.947, 3.672, 12.267], [0.94, 9.397, 7.724], [4.732, 4.597, 5.786], [8.635, 9.6, 5.873], [7.582, 8.452, 9.79], [4.523, 9.501, 22.848], [8.863, 6.034, 19.002], [2.649, 9.7, 18.603], [6.141, 4.627, 20.089], [9.64, 4.095, 19.024], [7.292, 0.755, 24.608], [1.994, 9.499, 22.642], [0.752, 2.502, 24.23], [7.292, 7.757, 24.62], [6.134, 7.49, 20.253], [7.292, 4.25, 24.614], [4.849, 4.255, 24.657], [4.078, 0.751, 19.122], [4.849, 7.749, 24.659], [4.528, 2.504, 22.843], [0.053, 9.739, 19.846], [10.5, 8.297, 17.209], [8.096, 2.897, 18.736], [0.75, 4.518, 20.299], [5.452, 9.987, 19.556], [5.997, 2.502, 24.237], [9.771, 9.501, 22.851], [1.352, 2.431, 17.348], [5.561, 2.56, 15.271], [7.196, 2.59, 20.482], [4.85, 0.754, 24.659], [7.243, 6.01, 22.659], [5.996, 9.501, 24.24], [8.534, 4.173, 20.993], [3.325, 5.751, 18.903], [1.52, 9.448, 16.908], [0.747, 6.002, 24.233], [1.684, 2.693, 20.58], [1.813, 9.304, 20.5], [7.922, 0.76, 20.9], [3.409, 7.752, 23.128], [5.992, 6.003, 24.24], [0.314, 2.239, 19.206], [0.117, 3.959, 17.193], [8.656, 7.753, 23.141], [5.288, 2.21, 19.87], [7.242, 9.503, 22.655], [7.46, 6.084, 20.559], [4.526, 6.004, 22.84], [10.104, 4.256, 24.661], [3.205, 4.142, 21.008], [2.045, 7.755, 24.606], [7.982, 9.084, 18.737], [9.772, 6.005, 22.847], [2.183, 6.049, 20.519], [7.101, 9.353, 20.482], [2.768, 0.747, 20.823], [3.412, 4.253, 23.125], [8.602, 7.823, 21.014], [2.822, 2.628, 18.869], [1.999, 2.504, 22.642], [3.153, 7.789, 21.037], [2.046, 4.249, 24.599], [4.441, 4.095, 19.28], [3.414, 0.752, 23.125], [8.66, 4.254, 23.14], [10.105, 0.753, 24.66], [9.775, 2.506, 22.847], [0.751, 9.499, 24.232], [0.954, 7.394, 19.814], [8.662, 0.753, 23.137], [2.045, 0.75, 24.596], [2.833, 2.93, 16.036], [9.663, 8.101, 19.048], [1.996, 6.008, 22.646], [10.103, 7.75, 24.664], [7.248, 2.508, 22.653], [9.086, 2.568, 14.193], [4.85, 3.819, 17.382], [0.792, 0.74, 16.5], [7.383, 0.641, 16.958], [5.002, 7.742, 18.161], [3.967, 3.662, 13.167], [7.017, 3.743, 11.526], [2.436, 8.497, 15.498], [6.92, 4.787, 16.159], [2.478, 7.687, 13.497], [9.206, 8.224, 13.553], [2.027, 5.795, 16.479]]}, "structure_after_r2SCAN": {"cell_angstrom": [10.5, 10.5, 30.0], "elements": "O O O O Si O O Si Si Si O O Si O O O O Si Si O O O O O Si Si O Si O O O O O Si Si Si O Si Si Si Si O O O O O O Si O O O O O O O O O O Si Si Si O O Si O O Si O O O Si O O O O O Hf O O Hf O O O O Hf O O O O O O O Hf O Hf O Hf O O Hf O O Hf Hf Hf Hf O Hf Hf O O Hf O O Hf O O O O O O Hf Hf O Hf O O O O O Hf Hf Hf O O Hf O Hf O O Hf O O O Cs O O Cs Tl Cs O O Tl Tl Cs Tl", "tags": "101101000001100010010001011001010111111110001101100101011110111010010001211112222122122111112211122211121112211212122121211121121212222212211222111111111111", "positions_angstrom": [[2.611, 6.926, 10.162], [8.428, 9.501, 7.483], [1.209, 2.55, 9.696], [9.034, 4.789, 12.243], [6.46, 1.243, 6.006], [7.139, 6.529, 11.738], [7.334, 5.438, 5.723], [0.918, 10.482, 6.52], [5.293, 10.36, 8.251], [8.407, 6.592, 6.182], [3.147, 2.494, 6.089], [3.886, 6.348, 12.449], [6.538, 7.829, 10.971], [2.041, 4.934, 6.06], [6.105, 4.55, 7.973], [6.341, 0.931, 7.599], [5.202, 10.392, 9.839], [0.314, 2.493, 8.333], [7.405, 8.448, 8.178], [1.85, 10.037, 10.125], [0.814, 1.424, 7.243], [8.409, 8.034, 5.351], [5.873, 8.886, 7.79], [4.544, 5.074, 10.247], [0.693, 5.272, 6.927], [5.232, 10.309, 11.448], [5.608, 1.328, 11.965], [3.574, 0.929, 6.134], [9.287, 2.164, 8.726], [5.326, 2.72, 9.704], [3.861, 0.274, 7.61], [3.775, 9.953, 12.005], [2.281, 0.068, 5.622], [0.576, 9.462, 9.316], [3.22, 3.449, 17.332], [0.126, 5.135, 12.146], [0.567, 6.055, 13.334], [1.109, 6.64, 9.69], [9.069, 1.241, 10.036], [7.437, 5.029, 12.426], [2.177, 10.205, 11.725], [7.872, 6.982, 7.674], [10.147, 10.115, 5.572], [5.003, 0.852, 5.336], [6.32, 9.17, 11.936], [0.216, 7.978, 9.806], [0.218, 3.897, 7.592], [6.351, 2.352, 10.907], [1.936, 1.331, 11.967], [9.927, 5.966, 6.156], [1.153, 6.205, 8.155], [5.093, 7.546, 10.344], [7.592, 0.254, 5.346], [1.346, 9.275, 12.672], [3.555, 4.084, 8.1], [7.521, 1.353, 10.39], [3.3, 2.025, 18.203], [6.987, 4.945, 13.939], [0.886, 2.346, 11.285], [6.264, 4.364, 6.341], [3.985, 6.474, 10.887], [9.742, 10.313, 9.714], [0.373, 5.546, 10.596], [4.898, 4.13, 9.014], [9.858, 1.786, 11.362], [6.743, 2.852, 5.892], [3.355, 4.049, 6.474], [0.923, 3.668, 12.212], [0.94, 9.397, 7.724], [4.732, 4.597, 5.786], [8.635, 9.6, 5.873], [7.528, 8.362, 9.797], [3.213, 10.292, 23.908], [7.585, 6.837, 20.078], [1.377, 10.587, 19.658], [4.891, 5.4, 21.152], [8.406, 4.91, 20.075], [5.982, 1.546, 25.668], [0.684, 10.29, 23.702], [-0.558, 3.292, 25.29], [5.981, 8.548, 25.679], [4.881, 8.276, 21.253], [5.981, 5.041, 25.674], [3.538, 5.046, 25.716], [2.868, 1.574, 20.086], [3.538, 8.54, 25.719], [3.217, 3.294, 23.903], [-1.21, 10.517, 20.99], [9.085, 9.195, 18.297], [6.886, 3.661, 19.818], [-0.49, 5.326, 21.365], [4.139, 10.769, 20.664], [4.687, 3.293, 25.297], [8.46, 10.292, 23.911], [0.099, 3.324, 18.401], [4.188, 3.45, 16.074], [5.94, 3.385, 21.518], [3.54, 1.545, 25.719], [5.933, 6.801, 23.719], [4.685, 10.292, 25.3], [7.267, 4.966, 22.075], [2.161, 6.579, 19.988], [0.13, 10.332, 18.026], [-0.564, 6.793, 25.293], [0.483, 3.495, 21.62], [0.582, 10.116, 21.53], [6.655, 1.556, 22.007], [2.098, 8.542, 24.188], [4.681, 6.793, 25.3], [-0.897, 3.059, 20.269], [-1.178, 4.797, 18.272], [7.346, 8.544, 24.201], [4.043, 3.008, 20.923], [5.931, 10.294, 23.715], [6.176, 6.872, 21.604], [3.216, 6.794, 23.9], [8.794, 5.046, 25.721], [1.969, 4.939, 22.06], [0.735, 8.546, 25.666], [6.736, 9.975, 19.81], [8.462, 6.796, 23.907], [0.948, 6.851, 21.527], [5.817, 10.158, 21.516], [1.547, 1.561, 21.89], [2.102, 5.044, 24.185], [7.312, 8.617, 22.092], [1.609, 3.437, 19.896], [0.688, 3.295, 23.702], [1.874, 8.583, 22.124], [0.735, 5.039, 25.659], [3.224, 4.899, 20.24], [2.103, 1.543, 24.185], [7.349, 5.045, 24.2], [8.795, 1.544, 25.719], [8.464, 3.296, 23.907], [-0.56, 10.29, 25.292], [-0.264, 8.201, 20.791], [7.352, 1.544, 24.197], [0.735, 1.54, 25.656], [1.597, 3.704, 17.096], [8.384, 8.9, 20.125], [0.685, 6.799, 23.706], [8.792, 8.541, 25.723], [5.937, 3.298, 23.713], [9.728, 3.306, 14.853], [3.706, 4.642, 18.368], [-0.493, 1.668, 17.525], [6.434, 1.561, 17.73], [3.696, 8.562, 19.118], [3.821, 3.509, 13.238], [6.8, 3.738, 11.586], [1.045, 9.361, 16.73], [5.524, 5.575, 15.806], [2.6, 7.63, 13.997], [9.303, 8.506, 13.318], [0.833, 7.012, 16.8]]}, "run_times": ["melt and quench of 2 cells with the learned potential PET-MAD, 64 runs (156 atoms): 1,880 to 4,487 s each on 4 vCPUs (AMD EPYC, Intel Xeon).", "r²SCAN relaxation, 124 runs (156 atoms): 123 to 1,184 s each on 16 vCPUs (AMD EPYC, Intel Xeon).", "HSE06 single point, 4 runs (156 atoms): 455 to 1,571 s each on 16 vCPUs (AMD EPYC, Intel Xeon)."]}